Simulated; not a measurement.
{"formula": "NbW2Mo", "space_group": "Immm", "property": "relaxed structure and formation energy", "method": {"name": "r²SCAN", "program": "dft", "known_error": "On alloys and other crystals with few anions or none in our tests, it missed measured formation enthalpies by 0.05 eV per atom and volumes by 1.5% on average. Its competing phases and elements may have used any of our builds. Put on one zero, their energies agreed within 0.13 meV per atom in nine of ten, but about one magnetic run in fifty ended in another state."}, "notes": ["A learned potential took the relaxation's first steps, and DFT finished it. No distortion of lower symmetry was looked for, except any that an order of spins or orbitals brings, so the crystal may be unstable against one.", "The values with spin–orbit coupling rest on a further run, with no atom moved. All the others leave it out.", "The hull is built from a list of measured and predicted phases of these elements, in the same method. Most of those were relaxed by a learned potential and then loosely by DFT, which in a few left the potential's cell as it was.", "In our tests the cohesive energies of 22 transition metals missed by 0.4 eV per atom on average, and a compound carries its elements' errors in proportion.", "The states at the Fermi level are averaged over about 0.1 eV.", "The formation energy is relative to bcc Nb, bcc W and bcc Mo."], "caution": "Some of these results are doubtful; see the notes after them.", "values": {"formation_energy_eV_per_atom": -0.076, "energy_above_hull_meV_per_atom": 9, "cohesive_energy_eV_per_atom": 7.08, "band_gap_eV": 0.0, "states_at_fermi_level_per_eV_per_atom": 0.4, "unenhanced_sommerfeld_coefficient_mJ_per_K2_per_mol_of_atoms": 0.94, "density_g_per_cm3": 14.2, "volume_Å3_per_atom": 16.27, "magnetic_order": "none", "formation_energy_with_spin_orbit_eV_per_atom": -0.069, "band_gap_with_spin_orbit_eV": 0.0, "states_at_fermi_level_with_spin_orbit_per_eV_per_atom": 0.39, "dimensions_of_bonding": 3, "is_polar": false, "nearest_neighbours_Å": {"W–Mo": 2.75, "Nb–Mo": 2.76}, "neighbours": {"Nb": "4 Mo at 2.76 Å, 8 W (4 at 2.80 and 4 at 3.17 Å) and 2 Nb at 3.19 Å", "W": "4 Mo (2 at 2.75 and 2 at 3.22 Å), 6 W (4 at 2.76 and 2 at 3.19 Å) and 4 Nb (2 at 2.80 and 2 at 3.17 Å)", "Mo": "8 W (4 at 2.75 and 4 at 3.22 Å), 4 Nb at 2.76 Å and 2 Mo at 3.19 Å"}, "lowest_mixture_of_other_formulas": [{"formula": "NbW5", "space_group": "Cmmm", "share_of_atoms": 0.429, "formation_energy_eV_per_atom": -0.05, "structure_is_from": "Alexandria"}, {"formula": "Nb3W2Mo3", "space_group": "Immm", "share_of_atoms": 0.286, "formation_energy_eV_per_atom": -0.117, "structure_is_by_analogy": true}, {"formula": "NbWMo2", "space_group": "Fm-3m", "share_of_atoms": 0.286, "formation_energy_eV_per_atom": -0.107, "structure_is_from": "OQMD"}], "energy_above_that_mixture_meV_per_atom": 9}, "structure": {"cell": {"a": 3.189, "b": 4.499, "c": 9.075}, "sites": [["Nb", "2a", 0, 0, 0], ["W", "4j", 0.5, 0, 0.2534], ["Mo", "2c", 0.5, 0.5, 0]], "relaxed_in": "r²SCAN", "before_relaxation": {"source": "a calculated one, made by putting other elements into a structure from the Materials Project or the Crystallography Open Database and relaxing it with the learned potential PET-OMat", "space_group": "Immm", "cell": {"a": 3.204, "b": 4.525, "c": 9.119}, "sites": [["Nb", "2a", 0, 0, 0], ["W", "4j", 0.5, 0, 0.2537], ["Mo", "2c", 0.5, 0.5, 0]]}}, "notes_on_the_results": {"notes": ["Another structure of this formula, one from OQMD in space group F-43m, lies 8 meV per atom below the crystal. That structure has a formation energy of −0.084 eV per atom and 16.2 Å³ per atom, and is listed with 4 atoms in its primitive cell. On its own mesh of k-points, that structure's gap is zero in r²SCAN.", "No lower state came from starting with parallel or opposed spins."]}, "run_times": {"relaxation_and_ground_state": ["The learned potential PET-MAD, first guess at the structure, which DFT may not use (4 atoms): 10 s on 4 vCPUs (AMD EPYC).", "r²SCAN single point, 10 runs: from 6 s (4 atoms, 512 k-points, light settings) to 23 s (8 atoms, 240 k-points, spin-polarised, light settings) on 4 vCPUs, summing to 2.0 min.", "r²SCAN single point (8 atoms, 288 k-points, spin-polarised, light settings): 9 s on 16 vCPUs (AMD EPYC).", "r²SCAN relaxation (4 atoms, 512 k-points, 6 steps): 15 s on 4 vCPUs (AMD EPYC).", "r²SCAN relaxation (4 atoms, 3,456 k-points, 7 steps): 25 s on 16 vCPUs (AMD EPYC).", "r²SCAN single point with band energies (4 atoms, 648 k-points, bands at 520 k-points): 18 s on 4 vCPUs (AMD EPYC).", "r²SCAN single point with density of states (4 atoms, 3,087 k-points): 9 s on 16 vCPUs (AMD EPYC).", "r²SCAN+SOC single point with density of states (4 atoms, 3,087 k-points): 24 s on 16 vCPUs (AMD EPYC).", "Together these used 29 vCPU-minutes."]}}